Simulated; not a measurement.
{"formula": "NaAc2US6", "space_group": "R3", "property": "relaxed structure and formation energy", "method": {"name": "r²SCAN+rVV10", "program": "dft", "known_error": "On compounds of Pa to Cm in our tests, with or without rVV10, it missed over 50 measured formation enthalpies by 0.07 to 0.08 eV per atom and 147 volumes by 2.2% on average."}, "notes": ["A learned potential took the relaxation's first steps, and DFT finished it. No distortion of lower symmetry was looked for, except any that an order of spins or orbitals brings, so the crystal may be unstable against one.", "The values with spin–orbit coupling rest on a further run, with no atom moved and the spins started along c. All the others leave it out. With Pa to Cm we haven't tested the coupling's effect on the formation energy against measurement, and it can differ much between functionals and between programs.", "The hull is built from a list of measured and predicted phases of these elements, in the same method. Most of those were relaxed by a learned potential and then loosely by DFT, which in a few left the potential's cell as it was.", "In our tests the cohesive energies of Th to Cm missed by up to 1 eV per atom.", "A label such as Ac1 counts that element's sites, in the structure's order.", "The formation energy is relative to bcc Na, fcc Ac, α-U and orthorhombic S₈.", "Our list of phases has no other structure of this formula, so none was compared.", "A partly filled 5f shell has several states in r²SCAN, and a calculation can end in one that is up to 0.1 eV per atom above the lowest, with another gap and another ranking of the magnetic orders.", "The moments on uranium are the spins alone, without the orbital moment, which opposes the spin and is usually as large or larger. The real moments on uranium, and their order, may be quite different, or they may vanish.", "Actinium and uranium have no stable isotopes, so this crystal is radioactive.", "Its gap is called direct or indirect in the zone of the magnetic cell, which is twice as large as the crystal's primitive cell and folds its bands. r²SCAN puts the filled 5f levels of uranium too high and the empty ones too low, so the real gap may be much wider than r²SCAN's.", "With spin–orbit coupling a gap in r²SCAN+rVV10 is usually too narrow, so it needn't be nearer the real one than the gap without.", "r²SCAN+rVV10 can choose the wrong magnetic order, or give one to a crystal that really has none."], "structure": {"cell": {"a": 7.271, "c": 17.701}, "sites": [["Na", "3a", 0, 0, 0], ["Ac", "3a", 0, 0, 0.221], ["Ac", "3a", 0, 0, 0.7297], ["U", "3a", 0, 0, 0.5079], ["S", "9b", 0.0393, 0.7397, 0.5986], ["S", "9b", 0.0637, 0.33, 0.0993]], "relaxed_in": "r²SCAN+rVV10", "before_relaxation": {"source": "a calculated one from the Alexandria database", "space_group": "R3", "cell": {"a": 7.296, "c": 18.542}, "sites": [["Na", "3a", 0, 0, 0], ["Ac", "3a", 0, 0, 0.2137], ["Ac", "3a", 0, 0, 0.722], ["U", "3a", 0, 0, 0.5105], ["S", "9b", 0.0264, 0.7347, 0.5992], ["S", "9b", 0.0573, 0.3336, 0.1036]]}}, "values": {"formation_energy_eV_per_atom": -2.026, "energy_above_hull_meV_per_atom": 90, "cohesive_energy_eV_per_atom": 5.35, "band_gap_eV": 1.5, "gap_is_direct": true, "least_direct_gap_eV": 1.5, "density_g_per_cm3": 5.58, "volume_Å3_per_atom": 27.01, "magnetic_order": "antiferromagnetic", "kind_of_order_is_decided_in_this_method": true, "net_moment_μB_per_formula_unit": 0.0, "formation_energy_with_spin_orbit_eV_per_atom": -2.034, "band_gap_with_spin_orbit_eV": 1.27, "dimensions_of_bonding": 3, "is_polar": true, "nearest_neighbours_Å": {"U–S": 2.6, "Na–S": 2.73, "Ac–S": 2.95}, "neighbours": {"Na": "6 S (3 at 2.73 and 3 at 2.82 Å) [NaS₆ octahedron, angles 85 to 102°]", "Ac1": "6 S (3 at 2.95 and 3 at 3.08 Å)", "Ac2": "6 S (3 at 2.97 and 3 at 3.10 Å)", "U": "6 S (3 at 2.60 and 3 at 2.61 Å) [US₆ octahedron, angles 86 to 96°]", "S1": "1 U at 2.60 Å, 1 Na at 2.73 Å and 2 Ac at 2.95 and 3.10 Å", "S2": "1 U at 2.61 Å, 1 Na at 2.82 Å and 2 Ac at 2.97 and 3.08 Å"}, "shortest_distances_of_other_pairs_Å": {"Na–Ac": 3.91, "Ac–U": 3.93}, "lowest_mixture_of_other_formulas": [{"formula": "Ac2US5", "space_group": "Pnma", "share_of_atoms": 0.533, "formation_energy_eV_per_atom": -2.349, "structure_is_by_analogy": true}, {"formula": "Na3US4", "space_group": "P2/c", "share_of_atoms": 0.267, "formation_energy_eV_per_atom": -1.58, "structure_is_from": "Alexandria"}, {"formula": "AcS2", "space_group": "Pnma", "share_of_atoms": 0.2, "formation_energy_eV_per_atom": -2.207, "structure_is_by_analogy": true}], "energy_above_that_mixture_meV_per_atom": 90}, "notes_on_the_results": {"notes": ["Through its 6 S, Na shares a face with 1 Ac, edges with 3 Ac, and corners with 3 Ac and 6 U. Through its 6 S, Ac1 shares a face with 1 Na, edges with 3 U, and corners with 3 Na and 6 Ac (Ac–S–Ac 113 to 119°). Through its 6 S, Ac2 shares a face with 1 U, edges with 3 Na, and corners with 6 Ac (Ac–S–Ac 113 to 119°) and 3 U. Through its 6 S, U shares a face with 1 Ac, edges with 3 Ac, and corners with 6 Na and 3 Ac.", "The spins lie 7.2 Å or more apart and hardly couple, so they would be paramagnetic at all but the lowest temperatures."]}, "run_times": {"relaxation_and_ground_state": ["The learned potential PET-OMat, first guess at the structure, which DFT may not use (10 atoms): 9 s on 4 vCPUs (AMD EPYC).", "r²SCAN+rVV10 single point, 5 runs: from 12 s (10 atoms, 3×3×3 k-mesh, light settings) to 83 s (10 atoms, 50 k-points, spin-polarised) on 4 vCPUs (Intel Xeon), summing to 4.1 min.", "r²SCAN+rVV10 single point, 5 runs (spin-polarised): from 14 s (20 atoms, 16 k-points, light settings) to 44 s (20 atoms, 81 k-points) on 16 vCPUs, summing to 2.3 min.", "r²SCAN+rVV10 relaxation (10 atoms, 50 k-points, spin-polarised, 9 steps): 2.3 min on 16 vCPUs (AMD EPYC).", "r²SCAN+rVV10 single point with band energies, 3 runs (20 atoms, spin-polarised): from 1.8 min (16 k-points, bands at 9 k-points) to 3.6 min (81 k-points, bands at 34 k-points) on 16 vCPUs (Intel Xeon), summing to 8.8 min.", "r²SCAN+rVV10+SOC single point with band energies, 2 runs (20 atoms, 16 k-points): 5.3 min (bands at 9 k-points) and 14 min (with a search for the band edges over many further k-points) on 16 vCPUs.", "Together these used 9.0 vCPU-hours."]}}